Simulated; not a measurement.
{"formula": "Ag5Au6Ge", "space_group": "Immm", "property": "orbital make-up of the electronic states", "method": {"name": "r²SCAN, with Löwdin's projections of the states", "program": "our DFT code", "known_error": "In our tests on 61 crystals, our DFT code and VASP agreed within 0.05 eV on a centre and 1 point on a share nine times in ten, but another choice of orbitals often changes a share by 10 to 60% of itself, and typically moves a centre by 0.1 eV, or by 0.3 for an early metal's d and 0.7 for a metal's p."}, "notes": ["Our DFT code projects the states on free atoms' orbitals, made orthogonal by Löwdin's method, and our own script averages over energy, so counts and shares are approximate.", "A shell's centre is the mean energy of the middle 80% of its filled states, over all its element's atoms, and its marks are the means around their 10% and 90% points. Its count includes its share of the bonds, so a formally empty shell has one too.", "Energies are from the Fermi level, and states are counted down to −12 eV, or −17 for Ge 4s and Ge 4p. A shell may have gaps between its marks, so its centre is a mean and needn't be a level. Weight in a distant band can pull a mark far out, and the centre too.", "Densities of states are of both spins, and are converged to about 5%, except beside narrow peaks and in dips. Those at the Fermi level are averaged over about 0.1 eV, so beside a steep edge they take in its tail.", "These states are calculated without spin–orbit coupling, which would split Au 5d."], "caution": "Some of these results are doubtful; see the notes after them.", "values": {"filled_shells": {"Ag 4d": {"electrons_per_atom": 9.9, "centre_eV": -4.65, "lower_mark_eV": -6.2, "upper_mark_eV": -3.0}, "Au 5d": {"electrons_per_atom": 9.8, "centre_eV": -4.4, "lower_mark_eV": -6.2, "upper_mark_eV": -2.7}, "Ge 4s": {"electrons_per_atom": 1.8, "centre_eV": -8.17, "lower_mark_eV": -10.5, "upper_mark_eV": -1.6}, "Ge 4p": {"electrons_per_atom": 3.0, "centre_eV": -3.94, "lower_mark_eV": -7.1, "upper_mark_eV": -0.5}}, "states_at_the_fermi_level_per_eV_per_atom": 0.3, "mean_states_per_eV_per_atom_in_ranges_from_the_fermi_level": {"−1.5 to 0 eV": 0.28, "−0.3 to 0 eV": 0.28, "0 to 0.3 eV": 0.28, "0 to 1.5 eV": 0.27}, "shares_at_the_fermi_level_percent": {"Ge 4p": 19, "Au 5d": 16, "Ag 4d": 7, "Ge 4s": 2, "the rest": 56}, "states_at_the_fermi_level_per_eV_per_atom_of_its_element": {"Ag 4d": 0.05, "Au 5d": 0.096, "Ge 4s": 0.088, "Ge 4p": 0.69}}, "structure": {"cell": {"a": 4.152, "b": 8.13, "c": 12.395}, "sites": [["Ag", "2a", 0, 0, 0], ["Ag", "4i", 0, 0, 0.3281], ["Ag", "4j", 0.5, 0, 0.1629], ["Au", "4h", 0, 0.2436, 0.5], ["Au", "8l", 0, 0.2527, 0.1661], ["Ge", "2d", 0.5, 0, 0.5]], "relaxed_in": "r²SCAN", "starting_structure": "a calculated one from the Alexandria database"}, "ground_state": {"method": "r²SCAN", "program": "our DFT code", "energy_above_hull_meV_per_atom": 56, "magnetic_order": "none"}, "notes_on_the_results": {"notes": ["Within 1.5 eV of the Fermi level the density of states, per eV and atom and averaged over about 0.1 eV, is highest (0.33) at −0.65 eV. Within 1.5 eV of the Fermi level it is lowest (0.23) at −1.10 eV.", "The rest of the states lies in shells that aren't named, such as most elements' outer s, or in no orbital, as between the atoms. At the Fermi level it is so large that the named shells are a poor description. Most metals' empty p shells aren't projected on, so their neighbours' counts and shares take in part of that weight."]}, "run_times": {"this_property": ["Our DFT code, r²SCAN single point with density of states (12 atoms, 10×10×10 k-mesh, 18×18×18 k-mesh for the density of states): 1.7 min on 16 vCPUs (AMD EPYC)."]}}